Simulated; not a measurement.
{"material": "amorphous Fe₇₀Co₁₈B₁₂", "nominal_atomic_percent": {"B": 12.0, "Co": 18.0, "Fe": 70.0}, "how_its_cells_were_made": "The learned potential PET-OMat-S 1.0 cooled 4 melts of about 100 atoms (starting temperature 2600 to 2800 K) at 71 to 78 K/ps, with its pressure corrected to DFT's, to 45% of their starting temperature, and then to 300 K in a few ps. VASP, in r²SCAN at one k-point, with collinear spin from a ferromagnetic start, then relaxed each glass's atoms and volume at 0 K. So fast a quench leaves more disorder than a real glass has, and the composition may really crystallise or unmix.", "cell": "Number 3 of 4. One cell's values scatter about the glass's.", "atoms_in_the_cell": {"B": 12, "Co": 18, "Fe": 70}, "structure": {"method": "A learned potential's quench, relaxed in r²SCAN by VASP.", "cubic_cell_side_angstrom": 10.342, "positions_angstrom": {"B": [[2.59, 6.6, 0.64], [8.52, 3.03, 0.81], [7.98, 2.91, 7.13], [6.1, 4.76, 1.03], [6.02, 8.73, 5.08], [2.51, 9.87, 2.79], [8.15, 8.15, 7.52], [7.53, 9.82, 5.02], [7.56, 6.28, 3.76], [1.63, 4.27, 9.64], [8.78, 7.01, 0.86], [9.81, 3.51, 4.47]], "Co": [[5.86, 9.71, 9.79], [8.07, 7.18, 9.28], [1.03, 6.21, 6.9], [2.46, 2.27, 9.99], [3.91, 7.65, 9.96], [2.89, 2.98, 3.9], [1.92, 8.96, 4.47], [4.69, 0.59, 7.17], [4.74, 8.55, 8.14], [0.82, 4.17, 3.18], [1.81, 4.75, 5.32], [1.02, 6.48, 3.36], [9.5, 9.5, 4.2], [9.82, 8.86, 0.32], [7.53, 1.05, 3.53], [1.73, 8.46, 10.24], [6.1, 4.83, 3.17], [9.0, 9.67, 6.55]], "Fe": [[9.13, 7.44, 2.89], [4.18, 8.79, 5.96], [9.47, 5.58, 4.72], [8.95, 6.36, 6.98], [3.59, 6.58, 7.47], [7.04, 8.77, 3.27], [7.01, 6.53, 1.77], [6.28, 6.97, 7.15], [7.89, 7.7, 5.31], [0.06, 3.84, 0.61], [6.78, 2.88, 1.97], [9.74, 3.97, 6.62], [7.57, 1.13, 0.44], [9.56, 1.4, 7.45], [8.41, 9.85, 8.92], [10.31, 7.92, 8.4], [5.85, 6.3, 9.66], [8.08, 5.01, 0.15], [9.45, 1.49, 4.9], [2.93, 7.6, 2.34], [8.83, 4.83, 2.49], [7.74, 3.31, 4.48], [7.57, 8.77, 0.81], [2.85, 6.96, 5.1], [3.34, 10.28, 9.11], [4.94, 1.45, 0.22], [3.74, 4.88, 9.73], [4.36, 3.46, 1.61], [0.73, 10.29, 8.8], [6.01, 3.03, 6.59], [3.36, 5.21, 3.38], [4.36, 9.18, 3.53], [4.3, 2.55, 8.5], [10.0, 1.41, 0.13], [5.55, 0.42, 4.82], [1.81, 6.33, 9.14], [8.66, 2.98, 9.1], [6.98, 5.24, 5.6], [2.24, 4.73, 1.25], [0.82, 10.31, 6.06], [3.03, 0.71, 5.01], [0.65, 2.82, 8.57], [0.17, 7.77, 5.45], [6.21, 3.48, 9.75], [5.95, 0.2, 2.04], [7.36, 1.25, 6.1], [3.67, 1.25, 2.54], [2.3, 1.34, 7.48], [9.38, 2.37, 2.55], [0.38, 6.37, 0.94], [6.76, 1.41, 8.47], [3.68, 2.83, 6.11], [7.52, 4.84, 8.07], [10.04, 5.19, 8.86], [4.45, 5.04, 5.47], [0.99, 0.89, 3.5], [5.1, 4.79, 7.75], [2.13, 8.61, 7.33], [3.74, 9.7, 1.07], [6.62, 9.46, 7.02], [1.54, 0.22, 0.96], [4.52, 5.97, 1.5], [1.64, 2.48, 1.84], [5.32, 2.77, 4.12], [5.38, 8.15, 1.45], [1.16, 2.5, 5.67], [2.43, 4.24, 7.65], [0.73, 8.76, 2.42], [9.07, 10.29, 2.08], [5.38, 6.95, 4.0]]}}, "density": {"method": "The volume that VASP's r²SCAN gave after the learned potential's quench.", "known_error": "Against 31 measured amorphous metals it was 3% high on average, and its root-mean-square error in a change was 9%.", "g_per_cm3": 7.65}}